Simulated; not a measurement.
{"formula": "Ag6V2O5(AsO4)2", "space_group": "C2/c", "property": "lattice thermal conductivity", "of": {"temperature_K": 600}, "method": {"name": "the phonons' Boltzmann equation with three-phonon, four-phonon and isotope scattering, and wave-like tunnelling between branches, on forces from r²SCAN", "program": "The DFT code, phono3py 4.13 and FourPhonon 1.3, with our own scripts for the force constants", "known_error": "In our tests near 300 K, some in PBEsol, crystals that were too anharmonic for this method or had imaginary modes came out at 0.3 to 4 times the measured value."}, "notes": ["The crystal is taken as perfectly ordered, and any mixing of its elements on one kind of site, as in a solid solution, would usually lower the conductivity, and greatly if their masses differ widely.", "An element's sites are numbered in the order in which the structure lists them.", "Wavevectors q are in the reciprocal axes of the conventional cell.", "The remaining notes are on the crystal's structure and ground state.", "r²SCAN puts Cu's and Ag's filled d levels too high, so such a compound's gap is typically 0.8 to 1.5 eV too narrow, and can close."], "caution": "Some of these results are doubtful; see the notes after them.", "structure": {"cell": {"a": 18.804, "b": 5.377, "c": 12.987, "beta": 112.18}, "sites": [["Ag", "8f", 0.0014, 0.0222, 0.3887], ["Ag", "8f", 0.2002, 0.019, 0.457], ["Ag", "8f", 0.2069, 0.0181, 0.2021], ["V", "8f", 0.0912, 0.465, 0.7704], ["As", "8f", 0.1203, 0.5003, 0.5386], ["O", "4e", 0, 0.3753, 0.25], ["O", "8f", 0.0676, 0.4118, 0.1136], ["O", "8f", 0.0881, 0.3419, 0.9159], ["O", "8f", 0.1028, 0.1706, 0.7386], ["O", "8f", 0.1154, 0.1886, 0.5193], ["O", "8f", 0.1741, 0.3873, 0.3245], ["O", "8f", 0.2119, 0.4017, 0.1084]], "relaxed_in": "r²SCAN", "starting_structure": "a calculated one from the Materials Project"}, "values": {"conductivity_W_per_m_K": null}, "ground_state": {"method": "r²SCAN", "program": "dft", "energy_above_hull_meV_per_atom": 4, "magnetic_order": "none"}, "notes_on_the_results": {"notes": ["The conductivity isn't settled, since at 600 K the calculated widths of its phonons are on average 19.7% of their frequencies, counting none as over 100%, and we trust this perturbation theory only up to 8%. Without four-phonon scattering, whose calculated rates are unsure once they are so high, the mean width would be 11.8%. The fitted force constants give no imaginary phonon.", "The solution itself came to 0.78 W/(m K), as a mean over directions. That and the figures below may be far off, and count as no values. In our tests, crystals that were too anharmonic mostly came out at 0.4 to 0.9 times their measured conductivities, but CuI at 4 times. The force constants were fitted to the forces in 70 randomly displaced supercells, with Born charges found by perturbation theory with r²SCAN.", "By direction, the solution came to 0.78 W/(m K) along a, 0.57 along b and 1.04 along c, and its principal values are 0.57, 0.72 and 1.04. The lowest lies along b.", "The heat capacity is 2.91 MJ/(m³ K). In displacements as large as classical thermal motion's, the cubic forces are 25% of the harmonic ones. The strongest bonds set that figure, which says little of a loosely held atom. Over all the modes, most of which carry little heat, the phonons' widths are on average 19.7% of their frequencies, and would be 11.8% without four-phonon scattering. Four-phonon collisions make 31% of the scattering of those that carry the heat.", "Half of the heat is carried by phonons below 126 cm⁻¹, and nine tenths below 647, in a spectrum that reaches 908 and whose widest gap runs from 530 to 617. Half is carried by free paths of over 0.27 nm, in modes that hold 6.2% of the heat capacity. Half is carried by phonons that are faster than 1.3 km/s, and half by those that live longer than 0.19 ps. These medians follow whichever modes still carry the heat, so more scattering can raise them.", "By frequency, in steps of 100 cm⁻¹ from zero, the shares of the heat are 45, 19, 14, 4, 4, 0, 8 and 3%, with 4% above 800. By branch, counted from the lowest at each wavevector, the first 6 carry 10, 12, 1, 1, 2 and 1%, and the other 132 together 74%.", "These are the 8 modes with the largest shares of the heat on this mesh of 90 wavevectors, each with its number of equivalent wavevectors, its frequency, speed and lifetime, and their joint share: branch 2 at q = (0, 0, 1/3), ×2, 17 cm⁻¹, 1.7 km/s, 3.5 ps, 2.3%; branch 2 at q = (1/3, 1/5, 0), ×4, 20 cm⁻¹, 1.3 km/s, 2.2 ps, 1.9%; branch 1 at q = (1/3, 0, 0), ×2, 9 cm⁻¹, 1.5 km/s, 5.8 ps, 1.9%; branch 2 at q = (1/3, 0, −1/3), ×2, 17 cm⁻¹, 1.7 km/s, 2.6 ps, 1.7%; branch 2 at q = (1/3, 0, 0), ×2, 10 cm⁻¹, 1.5 km/s, 5.1 ps, 1.6%; branch 1 at q = (1/3, 0, −1/3), ×2, 12 cm⁻¹, 1.3 km/s, 3.4 ps, 1.4%; branch 1 at q = (0, 1/5, 1/3), ×4, 21 cm⁻¹, 1.3 km/s, 1.4 ps, 1.2%; branch 1 at q = (0, 0, 1/3), ×2, 13 cm⁻¹, 1.6 km/s, 2.0 ps, 1.2%. The modes nearest Γ also stand for the longer waves that the mesh misses, so their shares, and those of the lowest frequencies, depend on the mesh. The four-phonon rates are sampled at random, so the lifetime and share of a mode that is scattered mostly that way can be far off.", "It would be 8% higher without four-phonon scattering, the same with one isotope of each element, and the same by relaxation times, which treat every collision as resisting the flow. Tunnelling between modes gives 86% of it, or 0.67 W/(m K), which is left out of the shares of the heat above. In grains of 100 nm, whose walls scatter every phonon, it is 0.78 W/(m K), or 100% as much. That includes 0.67 W/(m K) of tunnelling, which was calculated again with the walls' scattering added to the modes' widths. Of the heat in those grains, tunnelling aside, half is carried below 128 cm⁻¹ and nine tenths below 648, and the lowest three branches carry 22%. With tunnelling, the conductivity within such a grain is 0.78 W/(m K) along a, 0.57 along b and 1.04 along c. Tunnelling isn't calculated again for the mean values without four-phonon scattering and with one isotope of each element, but is held at 0.67 W/(m K).", "By the fitted force constants, the lowest optical mode at Γ is 24 cm⁻¹, moving the atoms mostly along c, with 96% of its kinetic energy on Ag (73% on Ag1 and 13% on Ag2); and the lowest mode of the waves that double the cell, at the zone-boundary point q = (1, 0, 0), is 20 cm⁻¹, moving the atoms mostly along c, with 84% of its kinetic energy on Ag (83% on Ag1). Under 40 cm⁻¹ the fit can be off by tens of cm⁻¹, and can hide a weak instability. A mode can be low because its atoms are heavy, so these shares needn't show which atom is held most loosely.", "At 600 K its phonons are strongly damped. Heat then also shifts their frequencies, which is left out, and can change the value by a third or more.", "A separate calculation of its harmonic spectrum, by frozen waves, found no imaginary mode at its own wavevectors."]}, "run_times": {"this_property": ["Drawing of randomly displaced supercells: 5 s on 4 vCPUs (AMD EPYC).", "r²SCAN single point, 74 runs: from 30 s (138 atoms, 3 k-points) to 5.1 min (230 atoms, 12 k-points) on 16 vCPUs, summing to 2.1 h.", "r²SCAN DFPT permittivity and Born charges with their ground state (46 atoms, 36 k-points, further k-points of its own for the field's response): 2.8 min on 16 vCPUs (Intel Xeon).", "phono3py and FourPhonon, phonon Boltzmann transport with three-phonon scattering and randomly sampled four-phonon processes, after a fit of force constants to given forces (46 atoms, 90 three-phonon q-points): 24 min on 16 vCPUs (AMD EPYC).", "Together these used 40 vCPU-hours."]}}